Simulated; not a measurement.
{"film": "amorphous Ga–Zn oxide (Ga:Zn = 1:1)", "defect": "an oxygen vacancy", "method": "Plane-wave PAW DFT in VASP 6.6.1, with the potentials In_d, Ga_d_GW, Zn, O and H, at 450 eV, in a periodic amorphous cell of about 72 metal atoms, made self-consistent at the one k-point (¼, ¼, ¼). Each run begins with a rough one in PBEsol, which in a charged cell gives a BRMIX warning, as it starts from neutral atoms. Every run is a single point at a structure that r²SCAN relaxed in our DFT code, in a cell that a learned potential had quenched. A defect's structure is a minimum from a search about one site. It needn't be the lowest there, nor its charge the stable one. The cell has one defect for about 100 O, and a uniform background cancels any charge. Its O are matched to the perfect film's by the least movement, which also names any vacant site, and a distance from the defect is from the nearest of that site and its H. r²SCAN and LAK are meta-GGAs, and HSE06 is a screened hybrid. A quadrupole coupling, as NMR sees it, is C_Q = eQV_zz/h, where V_zz is the largest principal value in size of the electric field gradient at the nucleus, with the atoms at rest and no spin. η is that tensor's asymmetry, from 0 to 1, and near 1 the sign of C_Q means little. Q is 2.85783 for ²H, −25.58 for ¹⁷O, 772 for ¹¹⁵In, 107 for ⁷¹Ga and 122 for ⁶⁷Zn, in mb (Pyykkö, Mol. Phys. 116, 1328, 2018), the last good to 8%. The cores are frozen, so their polarisation is left out. The atoms described are any H, any hydroxyl's O, the nearest metal to any H on metal and, where electrons are trapped, the nearby metal or pair of metals whose spheres gain most s electrons in r²SCAN. Beside an H, those must also match the metals that hold the electrons in our DFT code. If that leaves no O or no metal, the most changed one is added, which is that within 4 Å whose 1s level the defect moves most, up or down. In, Ga and Zn count as bonded to O within 2.65, 2.35 and 2.5 Å, and to H within 2.45, 2.2 and 2.25, and H to O within 1.3.", "film's_making": "The film is modelled by 8 cubic, periodic and stoichiometric cells of 162 atoms, with no surface and no hydrogen of their own. A learned potential cooled each from a melt, at 10 K/ps from 1,900 to 700 K, at no pressure. r²SCAN relaxed the cells to zero pressure, though a cube keeps a shear stress of about 1 GPa, and aged them: it put a vacancy (neutral, and +2) or a proton at each O, or a hydride beside each metal atom, relaxed, undid that and relaxed again, and kept any form that was over 0.04 eV lower with no O–O or metal–metal bond. A wider search can still find lower ones. A sputtered or ALD film isn't made so, and its structure may differ.", "known_errors": "Against PySCF's r²SCAN with all electrons in 11 small molecules, the gradients at In, Ga and Zn were on average 10 to 12% too small with the usual potentials, and 2 to 4% with semicore ones, which free the next s and p shells. With either they were about 4% too small at O, and 3% too large at H. In four cells of amorphous InGaZnO₄, semicore potentials raised In's by 10%, Ga's by 9% and Zn's by 4%. No value here is corrected for that. In five defects' cells with the usual potentials, a cutoff of 600 eV or four k-points moved an element's in r²SCAN by under 1% on average. No larger cell was tried, and no second code has repeated a film.", "lab_check": "Against seven measured couplings of Zn, Ga and O in crystalline oxides and hydroxides, r²SCAN's median miss was 20%, which misses our bar of 15%, LAK's 20% and HSE06's 18%. r²SCAN's were 20 to 26% too small at three Ga, 43% at the one Zn, and up to 17% too large at three O. With semicore potentials, which we tried afterwards, its median miss was 18%. We found none at In or H, or in a film.", "series": "Quadrupole couplings: oxygen vacancies in amorphous Ga–Zn oxide (Ga:Zn = 1:1)", "cell": {"name": "cell 2, site 155", "atoms_with_no_defect": "Ga36 Zn36 O90", "side_Å": 12.53, "film's_density_g/cm³": 5.17}, "charge": "+2", "metals_about_the_vacant_site_in_the_perfect_film": "GaZn2", "atoms_within_4_Å_of_the_defect_or_described_below,_by_their_numbers_in_this_cell,_xyz_in_Å": "the vacant site: 0.00 0.00 0.00; O 139: 1.24 0.02 -1.10; Ga 28: 0.07 1.33 -1.20; O 114: -1.22 1.63 0.26; Zn 70: 1.89 -0.80 0.55; Zn 68: -2.04 -0.04 0.86; O 136: -1.28 -1.54 1.73; O 91: 1.25 -2.05 1.88; Ga 0: 0.05 3.03 0.95; O 117: 1.49 2.31 1.77; O 112: -0.73 1.59 -2.77; O 148: 0.45 3.14 -0.87; O 130: 0.49 -3.39 -0.32; Zn 65: 2.29 -1.00 -2.43; Ga 22: -0.37 -3.18 1.38; O 145: -3.41 -0.86 -0.38; O 155: 2.99 -1.87 -0.77; O 100: 0.13 0.51 3.65; Ga 16: 1.16 -0.97 3.36; O 141: 3.52 0.24 1.07; Zn 55: -2.64 2.75 -0.61; Ga 3: 3.18 2.05 1.03; Zn 52: -2.82 -2.61 -1.08", "nuclei": [{"nucleus": "¹⁷O of atom 114", "is": "the most changed O within 4 Å", "neighbours_(and_how_many_O_each_metal_has)": "Zn at 1.95 Å (4 O), Ga at 1.97 Å (4 O), Zn at 2.00 Å (4 O), Ga at 2.01 Å (4 O)", "from_the_defect_Å": 2.06, "in_the_perfect_film": "Ga at 1.85 Å (4 O), Zn at 1.92 Å (4 O), Zn at 2.04 Å (5 O)", "moved_from_there_Å": 0.9, "in_the_perfect_film_in_r²SCAN": {"C_Q_MHz": 4.24, "η": 0.88}, "C_Q_MHz": {"r²SCAN": 1.78, "LAK": 1.71, "HSE06": 1.81}, "η": {"r²SCAN": 0.44, "LAK": 0.44, "HSE06": 0.43}}, {"nucleus": "⁶⁷Zn of atom 68", "is": "the most changed metal within 4 Å", "neighbours": "O at 1.90, 1.95, 2.02 and 2.02 Å; nearest metal Ga at 2.81 Å", "from_the_defect_Å": 2.21, "in_the_perfect_film": "O at 1.97, 2.00, 2.04, 2.11 and 2.24 Å; nearest metal Ga at 2.86 Å", "moved_from_there_Å": 0.23, "in_the_perfect_film_in_r²SCAN": {"C_Q_MHz": 23.3, "η": 0.24}, "C_Q_MHz": {"r²SCAN": -15.6, "LAK": -15.8, "HSE06": -16.2}, "η": {"r²SCAN": 0.86, "LAK": 0.88, "HSE06": 0.83}}], "other_atoms_within_4_Å": {"columns": "the atom (and its neighbours), its distance from the defect in Å, C_Q in MHz in the perfect film in r²SCAN, the same here in r²SCAN, LAK and HSE06, and η here in r²SCAN", "rows": ["O 139 (GaZn2, was Ga2Zn) 1.66 4.83 5.22 4.80 5.41 0.60", "Ga 28 (4 O) 1.79 26.8 28.7 28.7 29.9 0.97", "Zn 70 (4 O) 2.12 17.1 -19.2 -19.4 -20.1 0.95", "O 136 (Ga2Zn) 2.65 4.72 5.02 4.80 5.19 0.17", "O 91 (Ga2Zn) 3.05 4.44 5.36 5.07 5.50 0.14", "Ga 0 (4 O) 3.17 19.4 31.1 31.1 32.3 0.57", "O 117 (Ga2Zn) 3.27 5.33 -4.86 -4.64 -5.05 0.91", "O 112 (Ga3) 3.28 -2.61 4.18 3.83 4.42 0.66", "O 148 (Ga3, was Ga4) 3.29 3.42 4.55 4.33 4.69 0.13", "O 130 (Ga2Zn) 3.44 5.72 4.90 4.54 5.10 0.54", "Zn 65 (4 O) 3.48 24.1 -19.9 -20.2 -20.8 0.79", "Ga 22 (6 O, was 5 O) 3.49 12.6 -17.6 -17.7 -18.1 0.34", "O 145 (Zn4) 3.54 -2.80 -2.20 -2.07 -2.29 0.47", "O 155 (GaZn3) 3.61 3.42 3.45 3.39 3.48 0.60", "O 100 (GaZn2) 3.68 4.29 4.29 3.98 4.44 0.33", "Ga 16 (4 O) 3.68 -21.2 -20.9 -20.9 -21.9 0.71", "O 141 (Ga2Zn2, was GaZn2) 3.69 -4.39 -3.88 -3.70 -4.03 0.86", "Zn 55 (4 O) 3.86 37.6 28.1 28.8 28.5 0.30", "Ga 3 (4 O) 3.92 18.8 14.8 14.8 15.3 0.70", "Zn 52 (4 O) 3.99 -13.8 21.4 21.8 21.6 0.68"]}, "run_times": ["r²SCAN ground state, with core levels and field gradients, in VASP, 2 runs (161 to 162 atoms): 393 to 400 s each on 16 vCPUs (AMD EPYC, Intel Xeon).", "LAK ground state, with core levels and field gradients, in VASP (161 atoms): 789 s on 16 vCPUs (AMD EPYC).", "HSE06 ground state, with core levels and field gradients, in VASP (161 atoms): 2,906 s on 16 vCPUs (Intel Xeon)."]}